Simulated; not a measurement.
{"formula": "HfTi2Ni2", "space_group": "P4/mbm", "property": "relaxed structure and formation energy", "method": {"name": "r²SCAN", "program": "dft", "known_error": "On alloys and other crystals with few anions or none in our tests, it missed measured formation enthalpies by 0.05 eV per atom and volumes by 1.5% on average. Its competing phases and elements may have used any of our builds. Put on one zero, their energies agreed within 0.13 meV per atom in nine of ten, but about one magnetic run in fifty ended in another state."}, "notes": ["A learned potential took the relaxation's first steps, and DFT finished it. No distortion of lower symmetry was looked for, except any that an order of spins or orbitals brings, so the crystal may be unstable against one.", "The values with spin–orbit coupling rest on a further run, with no atom moved. All the others leave it out.", "The hull is built from a list of measured and predicted phases of these elements, in the same method. Most of those were relaxed by a learned potential and then loosely by DFT, which in a few left the potential's cell as it was.", "In our tests the cohesive energies of 22 transition metals missed by 0.4 eV per atom on average, and a compound carries its elements' errors in proportion.", "The states at the Fermi level are averaged over about 0.1 eV.", "The formation energy is relative to hcp Hf, ω-Ti (lower in r²SCAN than its usual form) and ferromagnetic fcc Ni.", "Our list of phases has no other structure of this formula, so none was compared."], "structure": {"cell": {"a": 7.059, "c": 3.04}, "sites": [["Hf", "2a", 0, 0, 0], ["Ti", "4h", 0.1637, 0.6637, 0.5], ["Ni", "4g", 0.374, 0.874, 0]], "relaxed_in": "r²SCAN", "before_relaxation": {"source": "a calculated one from the Alexandria database", "space_group": "P4/mbm", "cell": {"a": 7.096, "c": 3.063}, "sites": [["Hf", "2a", 0, 0, 0], ["Ti", "4h", 0.1648, 0.6648, 0.5], ["Ni", "4g", 0.3741, 0.8741, 0]]}}, "values": {"formation_energy_eV_per_atom": -0.28, "energy_above_hull_meV_per_atom": 88, "cohesive_energy_eV_per_atom": 5.29, "band_gap_eV": 0.0, "states_at_fermi_level_per_eV_per_atom": 0.94, "unenhanced_sommerfeld_coefficient_mJ_per_K2_per_mol_of_atoms": 2.22, "density_g_per_cm3": 8.59, "volume_Å3_per_atom": 15.15, "magnetic_order": "none", "formation_energy_with_spin_orbit_eV_per_atom": -0.284, "band_gap_with_spin_orbit_eV": 0.0, "states_at_fermi_level_with_spin_orbit_per_eV_per_atom": 0.95, "dimensions_of_bonding": 3, "is_polar": false, "nearest_neighbours_Å": {"Ni–Ni": 2.52, "Ti–Ni": 2.56, "Hf–Ni": 2.79}, "neighbours": {"Hf": "4 Ni at 2.79 Å, 2 Hf at 3.04 Å and 8 Ti at 3.05 Å", "Ti": "6 Ni (4 at 2.56 and 2 at 2.59 Å), 3 Ti (2 at 3.04 and 1 at 3.27 Å) and 4 Hf at 3.05 Å", "Ni": "3 Ni (1 at 2.52 and 2 at 3.04 Å), 6 Ti (4 at 2.56 and 2 at 2.59 Å) and 2 Hf at 2.79 Å"}, "lowest_mixture_of_other_formulas": [{"formula": "Ti2Ni", "space_group": "Fd-3m", "share_of_atoms": 0.6, "formation_energy_eV_per_atom": -0.28, "structure_is_from": "the Materials Project"}, {"formula": "HfNi", "space_group": "Cmcm", "share_of_atoms": 0.4, "formation_energy_eV_per_atom": -0.5, "structure_is_from": "the Materials Project"}], "energy_above_that_mixture_meV_per_atom": 88}, "notes_on_the_results": {"notes": ["No lower state came from starting with parallel or opposed spins."]}, "run_times": {"relaxation_and_ground_state": ["The learned potential PET-OMat, first guess at the structure, which DFT may not use (10 atoms): 6 s on 4 vCPUs (AMD EPYC).", "r²SCAN single point, 13 runs: from 13 s (10 atoms, 72 k-points, spin-polarised) to 50 s (20 atoms, 108 k-points, spin-polarised, light settings) on 4 vCPUs (Intel Xeon), summing to 6.0 min.", "r²SCAN single point, 3 runs (spin-polarised, light settings): from 8 s (10 atoms, 216 k-points) to 24 s (20 atoms, 108 k-points) on 16 vCPUs (Intel Xeon), summing to 45 s.", "r²SCAN relaxation (10 atoms, 252 k-points, 6 steps): 31 s on 4 vCPUs (Intel Xeon).", "r²SCAN single point with band energies (10 atoms, 288 k-points, bands at 168 k-points): 14 s on 16 vCPUs (Intel Xeon).", "r²SCAN single point with density of states (10 atoms, 160 k-points, 1,280-point k-mesh for the density of states): 24 s on 4 vCPUs (Intel Xeon).", "r²SCAN+SOC single point with density of states (10 atoms, 160 k-points, 1,280-point k-mesh for the density of states): 44 s on 16 vCPUs (Intel Xeon).", "Together these used 55 vCPU-minutes."]}}